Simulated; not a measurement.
{"series": "Core levels of the products of the adsorption of chlorinating gases on hydroxylated monoclinic ZrO₂(-111), with 4.5 bridging OH per nm²", "what_changes": "the gas", "about": "These values are gathered from the members' own records, and the series may have further members that aren't given here. A pair of members is compared in the methods that have both. The methods disagree on it if two put it in opposite orders, each by more than any stated margin, and it's otherwise too close to tell if one is within that margin. Signs are counted likewise. A percentage is null where the mean size is within the margin. Agreement between methods doesn't show that they're right.", "quantities": [{"quantity": "Cl 2p3/2 binding energy from the clean face's vacuum level, in eV", "methods_and_checks": ["Plane-wave PAW DFT in VASP 6.6.1, as the difference of total energies with and without a core hole, corrected on a surface for the hole's periodic images. Each functional takes the same structure, which r²SCAN+rVV10 in our DFT code relaxed, mostly from a learned potential's proposal. Each element's binding energies are tied to one measured line, so the functionals' agreement on their size shows little, and it's their changes between members that test them. The runs have a frozen core, and on our test molecules r²SCAN's 2p shifts of Al, Si, P and S were on average 6 to 7% larger than all-electron PySCF's, by up to 0.6 eV, and some metals' were off by as large a share or more. A small shift whose initial- and final-state parts nearly cancel can be off by a larger one. A member with unlike atoms of an element gives the sort that its note names. Unless the quantity names an element, that atom can be of another element from one member to the next, as the one that binds comes first. Outside metals each face has its own zero, its vacuum level, so a change of binding energy between faces includes that of their potentials, and spectra wouldn't show it as it stands. Members can differ in their site and coverage, and their own records have the known errors."], "members": [{"member": "HCl", "note": "2p3/2 of Cl, bonded to Zr of the surface; its sort is unchecked against measurements", "r²SCAN": 202.89, "HSE06": 202.88, "PBEsol": 202.96}, {"member": "Cl2", "note": "2p3/2 of Cl, bonded to Zr of the surface; its sort is unchecked against measurements", "r²SCAN": 202.6, "HSE06": 202.58, "PBEsol": 202.69}, {"member": "SOCl2", "note": "2p3/2 of Cl, bonded to Zr of the surface; its sort is unchecked against measurements", "r²SCAN": 202.17, "HSE06": 202.17, "PBEsol": 202.29}], "agreement": {"margin": 0.1, "all methods": {"on_each_member's_sign": {"agree": 3, "disagree": 0}, "on_each_pair's_order": {"agree": 3, "disagree": 0}}, "HSE06 against r²SCAN": {"on_each_member's_sign": {"agree": 3, "disagree": 0}, "on_each_pair's_order": {"agree": 3, "disagree": 0}, "mean_difference": -0.01, "mean_absolute_difference_as_percent_of_the_mean_size": 0.0, "mean_absolute_difference_in_changes_between_members_as_percent_of_their_mean_size": 2.8}, "PBEsol against r²SCAN": {"on_each_member's_sign": {"agree": 3, "disagree": 0}, "on_each_pair's_order": {"agree": 3, "disagree": 0}, "mean_difference": 0.0933, "mean_absolute_difference_as_percent_of_the_mean_size": 0.0, "mean_absolute_difference_in_changes_between_members_as_percent_of_their_mean_size": 6.9}}}, {"quantity": "shift of the named atom's line from the free molecule's, in eV", "methods_and_checks": ["Plane-wave PAW DFT in VASP 6.6.1, as the difference of total energies with and without a core hole, corrected on a surface for the hole's periodic images. Each functional takes the same structure, which r²SCAN+rVV10 in our DFT code relaxed, mostly from a learned potential's proposal. Each element's binding energies are tied to one measured line, so the functionals' agreement on their size shows little, and it's their changes between members that test them. The runs have a frozen core, and on our test molecules r²SCAN's 2p shifts of Al, Si, P and S were on average 6 to 7% larger than all-electron PySCF's, by up to 0.6 eV, and some metals' were off by as large a share or more. A small shift whose initial- and final-state parts nearly cancel can be off by a larger one. A member with unlike atoms of an element gives the sort that its note names. Unless the quantity names an element, that atom can be of another element from one member to the next, as the one that binds comes first. Outside metals each face has its own zero, its vacuum level, so a change of binding energy between faces includes that of their potentials, and spectra wouldn't show it as it stands. Members can differ in their site and coverage, and their own records have the known errors."], "members": [{"member": "HCl", "note": "2p3/2 of Cl, bonded to Zr of the surface; counted from free HCl's Cl bonded to H; its sort is unchecked against measurements", "r²SCAN": -4.5, "HSE06": -4.51, "PBEsol": -4.43}, {"member": "Cl2", "note": "2p3/2 of Cl, bonded to Zr of the surface; counted from free Cl2's Cl bonded to Cl; its sort is unchecked against measurements", "r²SCAN": -5.32, "HSE06": -5.31, "PBEsol": -5.22}, {"member": "SOCl2", "note": "2p3/2 of Cl, bonded to Zr of the surface; counted from free SOCl2's Cl bonded to S; its sort is unchecked against measurements", "r²SCAN": -4.26, "HSE06": -4.28, "PBEsol": -4.14}], "agreement": {"margin": 0.1, "all methods": {"on_each_member's_sign": {"agree": 3, "disagree": 0}, "on_each_pair's_order": {"agree": 3, "disagree": 0}}, "HSE06 against r²SCAN": {"on_each_member's_sign": {"agree": 3, "disagree": 0}, "on_each_pair's_order": {"agree": 3, "disagree": 0}, "mean_difference": -0.00667, "mean_absolute_difference_as_percent_of_the_mean_size": 0.3, "mean_absolute_difference_in_changes_between_members_as_percent_of_their_mean_size": 2.8}, "PBEsol against r²SCAN": {"on_each_member's_sign": {"agree": 3, "disagree": 0}, "on_each_pair's_order": {"agree": 3, "disagree": 0}, "mean_difference": 0.0967, "mean_absolute_difference_as_percent_of_the_mean_size": 2.1, "mean_absolute_difference_in_changes_between_members_as_percent_of_their_mean_size": 4.7}}}, {"quantity": "shift from the substrate's own line, of a surface atom that the species has changed, in eV", "methods_and_checks": ["Plane-wave PAW DFT in VASP 6.6.1, as the difference of total energies with and without a core hole, corrected on a surface for the hole's periodic images. Each functional takes the same structure, which r²SCAN+rVV10 in our DFT code relaxed, mostly from a learned potential's proposal. Each element's binding energies are tied to one measured line, so the functionals' agreement on their size shows little, and it's their changes between members that test them. The runs have a frozen core, and on our test molecules r²SCAN's 2p shifts of Al, Si, P and S were on average 6 to 7% larger than all-electron PySCF's, by up to 0.6 eV, and some metals' were off by as large a share or more. A small shift whose initial- and final-state parts nearly cancel can be off by a larger one. A member with unlike atoms of an element gives the sort that its note names. Unless the quantity names an element, that atom can be of another element from one member to the next, as the one that binds comes first. Outside metals each face has its own zero, its vacuum level, so a change of binding energy between faces includes that of their potentials, and spectra wouldn't show it as it stands. Members can differ in their site and coverage, and their own records have the known errors."], "members": [{"member": "HCl", "note": "3d5/2 of surface Zr bonded to 6 O, and to Cl of the species; its sort is unchecked against measurements", "r²SCAN": 0.12, "HSE06": 0.13, "PBEsol": 0.12}, {"member": "Cl2", "note": "3d5/2 of surface Zr bonded to 6 O, and to Cl of the species; the mean of 1 at -0.30 and 1 at 0.05 in r²SCAN; its sort is unchecked against measurements", "r²SCAN": -0.12, "HSE06": -0.12, "PBEsol": -0.11}, {"member": "SOCl2", "note": "3d5/2 of surface Zr bonded to 6 O, and to O of the species; its sort is unchecked against measurements", "r²SCAN": 0.34, "HSE06": 0.37, "PBEsol": 0.32}], "agreement": {"margin": 0.1, "all methods": {"on_each_member's_sign": {"agree": 3, "disagree": 0}, "on_each_pair's_order": {"agree": 3, "disagree": 0}}, "HSE06 against r²SCAN": {"on_each_member's_sign": {"agree": 3, "disagree": 0}, "on_each_pair's_order": {"agree": 3, "disagree": 0}, "mean_difference": 0.0133, "mean_absolute_difference_as_percent_of_the_mean_size": 6.9, "mean_absolute_difference_in_changes_between_members_as_percent_of_their_mean_size": 6.5}, "PBEsol against r²SCAN": {"on_each_member's_sign": {"agree": 3, "disagree": 0}, "on_each_pair's_order": {"agree": 3, "disagree": 0}, "mean_difference": -0.00333, "mean_absolute_difference_as_percent_of_the_mean_size": 5.2, "mean_absolute_difference_in_changes_between_members_as_percent_of_their_mean_size": 6.5}}}]}